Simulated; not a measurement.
{"formula": "RbBeI3", "space_group": "C2/m", "property": "orbital make-up of the electronic states", "method": {"name": "r²SCAN+rVV10, with Löwdin's projections of the states", "program": "our DFT code", "known_error": "In our tests on 61 crystals, our DFT code and VASP agreed within 0.05 eV on a centre and 1 point on a share nine times in ten, but another choice of orbitals often changes a share by 10 to 60% of itself, and typically moves a centre by 0.1 eV, or by 0.3 for an early metal's d and 0.7 for a metal's p."}, "notes": ["Our DFT code projects the states on free atoms' orbitals, made orthogonal by Löwdin's method, and our own script averages over energy, so counts and shares are approximate.", "A shell's centre is the mean energy of the middle 80% of its filled states, over all its element's atoms, and its marks are the means around their 10% and 90% points. Its count includes its share of the bonds, so a formally empty shell has one too.", "Energies are from the valence-band top, and states are counted down to −17 eV. A shell may have gaps between its marks, so its centre is a mean and needn't be a level. Weight in a distant band can pull a mark far out, and the centre too.", "The shares of the highest filled and the lowest empty state are means over any states that are degenerate with them. Those within 0.3 eV can differ, since a flatter band nearby can outweigh that state.", "These states are calculated without spin–orbit coupling, which would split I 5p and Rb 4p.", "The remaining notes are on the crystal's structure and ground state.", "The gap of a halide in r²SCAN+rVV10 is typically 25 to 35% too narrow, by our tests.", "With spin–orbit coupling a gap in r²SCAN+rVV10 is usually too narrow, so it needn't be nearer the real one than the gap without."], "caution": "Some of these results are doubtful; see the notes after them.", "values": {"filled_shells": {"Rb 4p": {"electrons_per_atom": 6.0, "centre_eV": -10.1, "lower_mark_eV": -10.2, "upper_mark_eV": -10.0}, "I 5p": {"electrons_per_atom": 5.3, "centre_eV": -1.38, "lower_mark_eV": -3.3, "upper_mark_eV": -0.3}}, "shares_within_0.3_eV_of_the_valence_band_top_percent": {"I 5p": 98, "the rest": 2}, "shares_within_0.3_eV_of_the_conduction_band_bottom_percent": {"I 5p": 13, "the rest": 87}, "shares_of_the_highest_filled_state_percent": {"I 5p": 99, "the rest": 1}, "shares_of_the_lowest_empty_state_percent": {"I 5p": 8, "the rest": 92}}, "structure": {"cell": {"a": 12.401, "b": 10.182, "c": 5.948, "beta": 93.21}, "sites": [["Rb", "4i", 0.1711, 0, 0.7513], ["Be", "4g", 0, 0.3445, 0], ["I", "4i", 0.3957, 0, 0.2172], ["I", "8j", 0.1179, 0.2158, 0.2403]], "relaxed_in": "r²SCAN+rVV10", "starting_structure": "a calculated one from the Alexandria database"}, "ground_state": {"method": "r²SCAN+rVV10", "program": "our DFT code", "energy_above_hull_meV_per_atom": 6, "magnetic_order": "none"}, "notes_on_the_results": {"notes": ["The highest energy at which Rb 4p holds most of the states is −9.97 eV, and the next band begins 5.75 eV above that.", "The rest of the states lies in shells that aren't named, such as most elements' outer s, or in no orbital, as between the atoms. At the conduction-band bottom it is so large that the named shells are a poor description. Most metals' empty p shells aren't projected on, so their neighbours' counts and shares take in part of that weight."]}, "run_times": {"this_property": ["Our DFT code, r²SCAN+rVV10 single point with density of states (10 atoms, 80 k-points, 490-point k-mesh for the density of states): 48 s on 16 vCPUs (Intel Xeon)."]}}